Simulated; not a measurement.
{"formula": "BaCu6P4", "space_group": "I4/mmm", "property": "orbital make-up of the electronic states", "method": {"name": "r²SCAN, with Löwdin's projections of the states", "program": "our DFT code", "known_error": "In our tests on 61 crystals, our DFT code and VASP agreed within 0.05 eV on a centre and 1 point on a share nine times in ten, but another choice of orbitals often changes a share by 10 to 60% of itself, and typically moves a centre by 0.1 eV, or by 0.3 for an early metal's d and 0.7 for a metal's p."}, "notes": ["Our DFT code projects the states on free atoms' orbitals, made orthogonal by Löwdin's method, and our own script averages over energy, so counts and shares are approximate.", "A shell's centre is the mean energy of the middle 80% of its filled states, over all its element's atoms, and its marks are the means around their 10% and 90% points. Its count includes its share of the bonds, so a formally empty shell has one too.", "Energies are from the Fermi level, and states are counted down to −12 eV, or −17 for Ba 5p and P 3p. A shell may have gaps between its marks, so its centre is a mean and needn't be a level. Weight in a distant band can pull a mark far out, and the centre too.", "Densities of states are of both spins, and are converged to about 5%, except beside narrow peaks and in dips. Those at the Fermi level are averaged over about 0.1 eV, so beside a steep edge they take in its tail.", "The rest of the states lies in shells that aren't named, such as most elements' outer s, or in no orbital, as between the atoms. Most metals' empty p shells aren't projected on, so their neighbours' counts and shares take in part of that weight.", "The empty d shell of Ba is projected on for the shares, and not for the counts.", "The d shell of Ba is wide enough to take in part of the neighbours' states, so its weight at the Fermi level can be too high.", "These states are calculated without spin–orbit coupling, which would split Ba 5p."], "structure": {"cell": {"a": 3.894, "c": 23.444}, "sites": [["Ba", "2a", 0, 0, 0], ["Cu", "4d", 0, 0.5, 0.25], ["Cu", "8g", 0, 0.5, 0.1335], ["P", "4e", 0, 0, 0.1934], ["P", "4e", 0, 0, 0.419]], "relaxed_in": "r²SCAN", "starting_structure": "a calculated one from the Alexandria database"}, "values": {"filled_shells": {"Ba 5p": {"electrons_per_atom": 6.0, "centre_eV": -13.54, "lower_mark_eV": -14.0, "upper_mark_eV": -12.4}, "Cu 3d": {"electrons_per_atom": 9.7, "centre_eV": -3.37, "lower_mark_eV": -4.8, "upper_mark_eV": -1.9}, "P 3p": {"electrons_per_atom": 4.3, "centre_eV": -3.72, "lower_mark_eV": -6.4, "upper_mark_eV": -0.6}}, "states_at_the_fermi_level_per_eV_per_atom": 0.43, "mean_states_per_eV_per_atom_in_ranges_from_the_fermi_level": {"−1.5 to 0 eV": 0.56, "−0.3 to 0 eV": 0.44, "0 to 0.3 eV": 0.47, "0 to 1.5 eV": 0.25}, "shares_at_the_fermi_level_percent": {"P 3p": 55, "Cu 3d": 30, "Ba 5d": 5, "the rest": 10}, "states_at_the_fermi_level_per_eV_per_atom_of_its_element": {"Ba 5d": 0.24, "Cu 3d": 0.24, "P 3p": 0.66}}, "ground_state": {"method": "r²SCAN", "program": "our DFT code", "energy_above_hull_meV_per_atom": 42, "magnetic_order": "none"}, "notes_on_the_results": {"notes": ["Within 1.5 eV of the Fermi level the density of states, per eV and atom and averaged over about 0.1 eV, is highest (0.73) at −1.25 eV. Within 1.5 eV of the Fermi level it is lowest (0.066) at the upper end of that range."]}, "run_times": {"this_property": ["Our DFT code, r²SCAN single point with density of states, 2 runs (11 atoms, 9×9×9 k-mesh, 17×17×17 k-mesh for the density of states): 34 s each on 16 vCPUs (AMD EPYC).", "Of these, the runs added for the analysis of the shells (methods run: r²SCAN) used 9.1 vCPU-minutes.", "Of these, the runs added for the analysis of the Fermi level (methods run: r²SCAN) used 9.1 vCPU-minutes.", "A calculation may also rest on runs that weren't added for it."]}}